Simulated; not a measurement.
{"formula": "LaYInSn", "space_group": "Amm2", "property": "relaxed structure and formation energy", "method": {"name": "r²SCAN", "program": "dft", "known_error": "On alloys and other crystals with few anions or none in our tests, it missed measured formation enthalpies by 0.05 eV per atom and volumes by 1.5% on average. Its competing phases and elements may have used any of our builds. Put on one zero, their energies agreed within 0.13 meV per atom in nine of ten, but about one magnetic run in fifty ended in another state."}, "notes": ["A learned potential took the relaxation's first steps, and DFT finished it. No distortion of lower symmetry was looked for, except any that an order of spins or orbitals brings, so the crystal may be unstable against one.", "The values with spin–orbit coupling rest on a further run, with no atom moved and the spins started along c. All the others leave it out.", "The hull is built from a list of measured and predicted phases of these elements, in the same method. Most of those were relaxed by a learned potential and then loosely by DFT, which in a few left the potential's cell as it was.", "In our tests the cohesive energies of 22 transition metals missed by 0.4 eV per atom on average, and a compound carries its elements' errors in proportion.", "The states at the Fermi level are averaged over about 0.1 eV.", "Our list of phases has no other structure of this formula, so none was compared.", "r²SCAN puts grey tin, the reference for Sn, about 0.1 eV per atom too far below white tin, the metal (against the real difference in Mehl et al., arXiv:2010.07168). So a metal's formation energy can be about 0.1 eV too high for each Sn atom, as our fit to measured intermetallics also finds, with a wide scatter. That changes its energy above the hull only where elemental Sn is a competing phase."], "caution": "Some of these results are doubtful; see the notes after them.", "structure": {"cell": {"a": 4.411, "b": 4.682, "c": 11.765}, "sites": [["La", "2a", 0, 0, 0], ["Y", "2b", 0.5, 0, 0.275], ["In", "2b", 0.5, 0, 0.5576], ["Sn", "2a", 0, 0, 0.7234]], "relaxed_in": "r²SCAN", "before_relaxation": {"source": "a calculated one from the Alexandria database", "space_group": "Amm2", "cell": {"a": 4.413, "b": 4.684, "c": 11.774}, "sites": [["La", "2a", 0, 0, 0], ["Y", "2b", 0.5, 0, 0.2742], ["In", "2b", 0.5, 0, 0.5559], ["Sn", "2a", 0, 0, 0.7246]]}}, "values": {"formation_energy_eV_per_atom": -0.767, "energy_above_hull_meV_per_atom": 64, "cohesive_energy_eV_per_atom": 4.19, "band_gap_eV": 0.0, "states_at_fermi_level_per_eV_per_atom": 0.62, "unenhanced_sommerfeld_coefficient_mJ_per_K2_per_mol_of_atoms": 1.45, "density_g_per_cm3": 6.31, "volume_Å3_per_atom": 30.37, "magnetic_order": "ferromagnetic", "kind_of_order_is_decided_in_this_method": false, "net_moment_μB_per_formula_unit": 0.58, "formation_energy_with_spin_orbit_eV_per_atom": -0.771, "band_gap_with_spin_orbit_eV": 0.0, "states_at_fermi_level_with_spin_orbit_per_eV_per_atom": 0.62, "dimensions_of_bonding": 3, "is_polar": true, "nearest_neighbours_Å": {"In–Sn": 2.94, "La–Sn": 3.25, "Y–Sn": 3.27}, "neighbours": {"La": "3 Sn (1 at 3.25 and 2 at 3.52 Å), 4 In at 3.29 Å and 2 Y at 3.92 Å", "Y": "4 Sn at 3.27 Å, 3 In (1 at 3.33 and 2 at 3.47 Å) and 2 La at 3.92 Å", "In": "2 Sn at 2.94 Å (97° apart), 4 La at 3.29 Å and 3 Y (1 at 3.33 and 2 at 3.47 Å)", "Sn": "2 In at 2.94 Å (97° apart), 3 La (1 at 3.25 and 2 at 3.52 Å) and 4 Y at 3.27 Å"}, "lowest_mixture_of_other_formulas": [{"formula": "La2Y3Sn4", "space_group": "P2_1/c", "share_of_atoms": 0.529, "formation_energy_eV_per_atom": -0.957, "structure_is_from": "Alexandria"}, {"formula": "La3In5", "space_group": "Cmcm", "share_of_atoms": 0.294, "formation_energy_eV_per_atom": -0.686, "structure_is_by_analogy": true}, {"formula": "La2Y3In4", "space_group": "P2_1/c", "share_of_atoms": 0.099, "formation_energy_eV_per_atom": -0.635, "structure_is_by_analogy": true}, {"formula": "Y11In6Sn4", "space_group": "I4/mmm", "share_of_atoms": 0.077, "formation_energy_eV_per_atom": -0.764, "structure_is_by_analogy": true}], "energy_above_that_mixture_meV_per_atom": 64}, "notes_on_the_results": {"notes": ["The formation energy is relative to double hcp La, hcp Y (ferromagnetic in r²SCAN, unlike the real metal; the moments lower that metal by about 40 meV per Y atom), tetragonal In and grey Sn.", "The magnetic order is undecided, since a rougher run with opposed spins, which are slight within the atomic spheres, ended near or below parallel spins and wasn't followed up. DFT often gives a metal weak moments that the real one lacks, so this one's may not be real."]}, "run_times": {"relaxation_and_ground_state": ["The learned potential PET-MAD, first guess at the structure, which DFT may not use (4 atoms): 18 s on 4 vCPUs (Intel Xeon).", "r²SCAN single point, 8 runs: from 9 s (4 atoms, 256 k-points, light settings) to 33 s (8 atoms, 128 k-points, spin-polarised, light settings) on 4 vCPUs (AMD EPYC), summing to 2.7 min.", "r²SCAN relaxation, 3 runs (4 atoms): from 21 s (1,760 k-points, 5 steps) to 95 s (1,760 k-points, spin-polarised, 5 steps) on 16 vCPUs (AMD EPYC), summing to 2.4 min.", "r²SCAN relaxation (4 atoms, 336 k-points, 5 steps): 24 s on 4 vCPUs (AMD EPYC).", "r²SCAN single point with band energies (4 atoms, 1,760 k-points, bands at 268 k-points, spin-polarised): 39 s on 16 vCPUs (AMD EPYC).", "r²SCAN single point with density of states (4 atoms, 1,296 k-points, spin-polarised): 28 s on 16 vCPUs (AMD EPYC).", "r²SCAN+SOC single point with density of states (4 atoms, 1,296 k-points): 96 s on 16 vCPUs (AMD EPYC).", "Together these used 95 vCPU-minutes."]}}